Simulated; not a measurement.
{"formula": "Fr2TlMo3F12", "space_group": "R-3m", "property": "a calculation that gave no result", "of": {"calculation": "magnetocrystalline anisotropy", "settings": {"functional": "r2SCAN", "self-consistent": false}}, "method": {"name": "magnetocrystalline anisotropy, for the crystal as relaxed in r²SCAN+U (U = 2.7 eV on Mo)", "program": "dft"}, "notes": ["The remaining notes are on the crystal's structure and ground state.", "Nearly all the compounds of Fr from which the hull is built are copies of like elements' compounds, so a missing competing phase is likelier than usual.", "The gap in r²SCAN+U may be too narrow, but a U on Mo or W can also open a gap in a crystal that is really a metal.", "r²SCAN+U can choose the wrong magnetic order, or give one to a crystal that really has none."], "caution": "The crystal's structure or ground state is in some doubt; see the notes after the results.", "structure": {"cell": {"a": 7.857, "c": 19.569}, "sites": [["Fr", "6c", 0, 0, 0.3824], ["Tl", "3a", 0, 0, 0], ["Mo", "9d", 0.5, 0, 0.5], ["F", "18h", 0.1303, 0.8697, 0.1538], ["F", "18h", 0.1494, 0.8506, 0.7304]], "relaxed_in": "r²SCAN+U (U = 2.7 eV on Mo)", "starting_structure": "a guess, made by putting other elements into another crystal's structure, with its cell estimated from like compounds, by learned potentials and a fit to DFT's volumes"}, "ground_state": {"method": "r²SCAN+U", "program": "dft", "energy_above_hull_meV_per_atom": 3, "magnetic_order": "ferrimagnetic", "kind_of_order_is_decided_in_this_method": false}, "notes_on_the_results": {"notes": ["The anisotropy is not settled, since second variation couldn't be solved, and self-consistent runs alone aren't made for an order of so low a symmetry. The finest k-mesh has 27 points, with a smearing of 0.05 eV.", "The remaining notes are on the crystal's structure and ground state.", "The magnetic order is undecided, since the lowest states are too close to rank with confidence.", "The gap depends on the order: in r²SCAN+U and on the same k-points, another state, with opposed spins and no net moment, has a gap that is 0.36 eV wider.", "In its magnetic order, a distortion strains the crystal by up to 0.3% and shifts atoms by up to 0.02 Å, which is averaged out in the structure that is given."]}, "run_times": {"this_calculation": ["r²SCAN single point with force-theorem magnetic anisotropy, stopped by an error (18 atoms, 3×3×3 k-mesh, spin-polarised): 25 s on 16 vCPUs (Intel Xeon).", "r²SCAN single point (18 atoms, 3×3×3 k-mesh, spin-polarised): 76 s on 4 vCPUs (Intel Xeon).", "pymatgen, Ewald sums of magnetic dipoles: 2 s on 4 vCPUs (AMD EPYC).", "Together these used 12 vCPU-minutes."]}}